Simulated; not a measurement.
{"formula": "YPd7Cu5", "space_group": "Imm2", "property": "plasma frequency and Fermi velocity", "method": {"name": "r²SCAN", "program": "The DFT code and BoltzTraP2 26.3.1", "known_error": "In our tests on 28 metals, its plasma frequencies missed the measured ones by 13% in the median and were mostly too high, most of all in the magnets Fe and FeSn, at 1.7 and 2.6 times the measured."}, "notes": ["BoltzTraP2 interpolated the bands from 3357 irreducible k-points. The sums over the Fermi surface are at 300 K, without spin–orbit coupling. The plasma frequency is Drude's, unscreened. All electrons are taken to have one mean free path λ, which isn't calculated. Correlations that make electrons heavier are left out."], "values": {"plasma_frequency_eV": 3.9, "rms_fermi_velocity_1e5_m_per_s": 5.5, "resistivity_times_mean_free_path_1e-16_ohm_m2": 18.9, "lowest_plasma_frequency_eV": 3.66, "highest_plasma_frequency_eV": 4.32, "resistivity_times_mean_free_path_along_best_axis_1e-16_ohm_m2": 15.5, "resistivity_times_mean_free_path_along_worst_axis_1e-16_ohm_m2": 21.8}, "structure": {"cell": {"a": 4.96, "b": 8.661, "c": 8.813}, "sites": [["Y", "2a", 0, 0, 0], ["Pd", "2a", 0, 0, 0.3452], ["Pd", "2a", 0, 0, 0.6517], ["Pd", "2b", 0, 0.5, 0.7223], ["Pd", "4d", 0, 0.2967, 0.4915], ["Pd", "4d", 0, 0.3436, 0.9981], ["Cu", "2b", 0, 0.5, 0.2639], ["Cu", "8e", 0.2494, 0.2535, 0.2453]], "relaxed_in": "r²SCAN", "starting_structure": "a calculated one from the Alexandria database"}, "ground_state": {"method": "r²SCAN", "program": "dft", "energy_above_hull_meV_per_atom": 14, "magnetic_order": "none"}, "notes_on_the_results": {"notes": ["The plasma frequency is 4.32 eV along a, 3.70 along b and 3.66 along c, with a root mean square of 3.90. On their own k-mesh, these sums have 0.28 states per eV and atom at the Fermi level.", "The resistivity times λ is 15.5 × 10⁻¹⁶ Ω m² along a, 20.7 along b and 21.8 along c, with a harmonic mean of 18.9."]}, "run_times": {"this_property": ["r²SCAN single point with band energies, 14 runs (13 atoms, 256 k-points): from 19 s (bands at 72 k-points) to 81 s (bands at 671 k-points) on 16 vCPUs (AMD EPYC), summing to 13 min.", "BoltzTraP2, band interpolation and Boltzmann transport, 4 runs (13 atoms): from 5 s (5 bands, 200 irreducible k-points) to 11 s (6 bands, 1,245 irreducible k-points) on 4 vCPUs (AMD EPYC), summing to 29 s.", "BoltzTraP2, band interpolation and Boltzmann transport (13 atoms, 6 bands, 3,357 irreducible k-points): 42 s on 32 vCPUs (Intel Xeon).", "Together these used 3.9 vCPU-hours."]}}